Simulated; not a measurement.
{"molecule": "Zr(O)H", "what": "The cross section and rate for the ionisation of hydridooxozirconium by electrons, with its polarisability, in the gas", "formula": "HOZr", "about": "Each species is calculated as one molecule in vacuum, in its lowest form found. Molecules are chosen to fill series, and some have never been made.", "series": ["The ions of M(O)H, in the gas", "The ions of Zr(O)X, in the gas", "The ions of Zr(O)Hₙ, in the gas"], "method": {"structure": "The lowest form found of the neutral, a doublet, from starts that the learned potential OrbMol-v2 proposed. It was relaxed in ωB97X-D3(BJ), in PySCF.", "cross_section": "The binary-encounter-Bethe (BEB) model of Kim and Rudd (Phys. Rev. A 50, 3954), a formula with no fitted constant, on the binding and kinetic energies of Hartree–Fock orbitals from PySCF 2.15.1. Those are in def2-TZVP. The level with the largest share (99%) of the orbital that ωB97X-D3(BJ)'s ion lacks is moved to ωB97M-V's vertical ionisation energy, as is any that lies above that, and the others keep Hartree–Fock's energies, which are often too deep. The rates depend strongly on those levels, so they're rougher than the peak. It's the total over all the ions that a collision gives, but leaves out excitation followed by autoionisation. Orbitals of like energies are listed together. Atoms beyond Ne have that basis uncontracted, and SBKJC core potentials, after Huo and Kim (Chem. Phys. Lett. 319, 576). Ionisation from those cores is left out.", "on_G₀W₀'s_levels": "The same sum, on ωB97X-D3(BJ)'s orbitals in that basis, with their binding energies from PySCF's G₀W₀ (density-fitted, by analytic continuation), and with no level moved. Each estimates a band of the photoelectron spectrum, without spin–orbit coupling, though beyond about 20 eV a real band often breaks up into satellites. Levels that DFT puts deeper than 40 eV only keep DFT's energies, and are marked so. A level's make-up is Löwdin's, in the free atoms' orbitals. Each spin has levels of its own, which only roughly stand for the ion's multiplets.", "dipole_and_polarisability": "ωB97M-V without its VV10 term, in PySCF, with all electrons in x2c-TZVPPall and diffuse functions. The polarisability is the electronic part alone, from the dipole in small static fields."}, "checks_against_measurements": ["On 1 measured peak cross section of a transition metal's compound, BEB on Hartree–Fock's levels is off by 0.30 Å² (2.0%), but that is too few to judge. BEB on G₀W₀'s levels is off by 9.7%.", "The rates, and the cross sections away from the peak, aren't checked.", "On 23 measured first photoelectron bands of transition metals' compounds (mostly closed shells), G₀W₀ is off by a mean of 0.25 eV (2.6%) and at most 0.7 eV, which passes the limit of 5% that was set beforehand. Their deeper levels aren't checked.", "On 16 measured polarisabilities (of hydrides, halides, three metallocenes and OsO4), ωB97M-V is off by a mean of 0.31 Å³ (3.6%), which passes the limit of 6% that was set beforehand, as do its trends. It had no case like this one, so this counts as unchecked."], "vertical_ionisation_energy_eV": {"ωB97M-V": 7.0, "PBE0-D3(BJ)": 7.12, "r²SCAN-D4": 7.13, "B2GP-PLYP-D3(BJ)": 6.98, "CCSD(T)": 6.97}, "Hartree–Fock_orbitals_[binding_eV,kinetic_eV,electrons]": [[7.3, 17.4, 1, "moved to the ionisation energy"], [11.1, 18.0, 1], [11.1, 20.3, 1], [12.5, 50.1, 2], [12.8, 62.0, 1], [12.9, 54.1, 2], [13.1, 61.8, 1], [30.8, 80.2, 2], [41.2, 41.5, 2], [42.0, 41.0, 2], [43.5, 42.5, 2], [69.2, 27.6, 2], [558.4, 794.6, 2]], "BEB_cross_section_Å²": {"8 eV": 0.224, "10 eV": 0.66, "12 eV": 1.14, "15 eV": 2.27, "20 eV": 3.9, "30 eV": 5.65, "50 eV": 6.8, "70 eV": 6.97, "100 eV": 6.7, "200 eV": 5.3, "500 eV": 3.13, "1000 eV": 1.91}, "its_peak": {"eV": 67, "Å²": 6.98}, "BEB_rate_coefficient_for_Maxwellian_electrons_m³_per_s": {"kT = 2 eV": {"value": 7.5e-16, "with_the_methods'_highest_and_lowest_ionisation_energies": [7e-16, 7.6e-16]}, "kT = 3 eV": {"value": 3.7e-15, "with_the_methods'_highest_and_lowest_ionisation_energies": [3.5e-15, 3.8e-15]}, "kT = 5 eV": {"value": 1.7e-14, "with_the_methods'_highest_and_lowest_ionisation_energies": [1.6e-14, 1.7e-14]}, "kT = 10 eV": {"value": 6.4e-14, "with_the_methods'_highest_and_lowest_ionisation_energies": [6.3e-14, 6.4e-14]}}, "on_G₀W₀'s_levels": {"G₀W₀_levels_[binding_eV,kinetic_eV,electrons,make-up]": [[7.0, 20.8, 1, "50% Zr 5s, 41% Zr 4d"], [10.2, 20.3, 2, "61% H 1s"], [11.4, 63.0, 2, "74% O 2p"], [11.6, 53.2, 4, "74% O 2p, 23% Zr 4d"], [25.8, 82.8, 2, "77% O 2s"], [36.9, 41.1, 2, "98% Zr 4p"], [37.7, 41.2, 4, "92% Zr 4p"], [60.7, 27.7, 2, "97% Zr 4s", "DFT's"], [522.1, 793.9, 2, "100% O 1s", "DFT's"]], "BEB_cross_section_Å²": {"8 eV": 0.207, "10 eV": 0.605, "12 eV": 1.31, "15 eV": 2.73, "20 eV": 4.49, "30 eV": 6.38, "50 eV": 7.67, "70 eV": 7.87, "100 eV": 7.54, "200 eV": 5.95, "500 eV": 3.5, "1000 eV": 2.13}, "its_peak": {"eV": 67, "Å²": 7.87}, "BEB_rate_coefficient_for_Maxwellian_electrons_m³_per_s": {"kT = 2 eV": 8e-16, "kT = 3 eV": 4.2e-15, "kT = 5 eV": 1.9e-14, "kT = 10 eV": 7.3e-14}, "agreement": "Its first level, at 6.99 eV, is within 1% of ωB97M-V's vertical ionisation energy. Its peak is 13% above that on Hartree–Fock's levels, and its rate at kT = 3 eV is 12% above theirs."}, "in_ωB97M-V": {"dipole_moment_D": 5.04, "mean_polarisability_Å³": 14.7}, "atoms_in_ωB97X-D3(BJ)_Å": "Zr 0.000 0.000 0.000; O -1.575 -0.624 0.292; H 0.829 -1.222 -1.140", "run_times": ["ωB97X-D3(BJ) relaxations of a neutral species, with its vibrations, and its single points in four functionals and with spin–orbit coupling, and its ions at that structure, its Hartree–Fock orbitals and its dipole in small fields, in PySCF (3 atoms): 246 s on 4 vCPUs (AMD EPYC).", "ωB97X-D3(BJ) single points of a neutral and its cation, with the neutral's Hartree–Fock orbitals and G0W0 levels, in PySCF (3 atoms): 19 s on 4 vCPUs (Intel Xeon)."]}